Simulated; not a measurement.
{"formula": "NaBa3TaO6", "space_group": "R-3c", "property": "point defect", "of": {"defect": "La on Ba's site"}, "method": {"name": "DD-RSH-CAM supercell at one k-point, with the atoms held where r²SCAN left them after a search in PBEsol, and corrected for its size", "program": "VASP 6.6.1, with our DFT code for the band gap and the permittivities, and pydefect 0.10.1 for the correction", "known_error": "Seventeen donors' levels were 0.19 eV from measured ones on average, but the six deeper than 0.1 eV were 0.4 off and the worst 1.7."}, "notes": ["Charges from +1 to −1 were calculated, in a supercell of 66 atoms whose images lie 10.3 Å apart. There, at one mean-value k-point, away from Γ, VASP relaxed ten defect structures with PBEsol, and then, with r²SCAN, the best at each charge that the defect held. A relaxation stops, often at its first step in the second functional, once it is predicted to gain under 4 meV more in the first or 8 meV in the second, and that gain is counted. One that runs out of steps may have up to 50 meV left. The size correction (after Kumagai and Oba) uses a static permittivity of 15 to 22 by axis.", "Only the nearest neighbours are listed, so longer bonds may be left out.", "The remaining notes are on the crystal's structure and ground state.", "In a wide-gap oxide of Ti, V, Nb, Ta, Mo or W, the gap in r²SCAN is typically 0 to 15% below the measured edge of absorption, by our tests."], "caution": "Some of these results are doubtful; see the notes after them.", "structure": {"cell": {"a": 10.296, "c": 11.936}, "sites": [["Na", "6a", 0, 0, 0.25], ["Ba", "18e", 0.3513, 0, 0.25], ["Ta", "6b", 0, 0, 0], ["O", "36f", 0.0202, 0.1683, 0.4021]], "relaxed_in": "r²SCAN", "starting_structure": "a calculated one from the Materials Project"}, "values": {"host_band_gap_eV": 6.34, "stable_charges": null, "transition_levels": [{"charges": "+1/0", "above_valence_band_eV": null, "below_conduction_band_eV": null}]}, "ground_state": {"method": "r²SCAN", "program": "our DFT code", "energy_above_hull_meV_per_atom": 0, "magnetic_order": "none"}, "notes_on_the_results": {"notes": ["VASP then ran DD-RSH-CAM on two of the defect's structures and on the perfect cell, with the atoms held. Those are the states that were stable in r²SCAN or might become so, with any other spin that lay lowest in PBEsol but that neither of the two could hold, and the hybrid hasn't tested any other charge. The valence-band top is the perfect cell's highest level, moved by r²SCAN's step from its k-point to the true top, and the gap of 6.3 eV is DD-RSH-CAM's by our DFT code. These values leave out spin–orbit coupling, which hardly changes the ground state's gap. DD-RSH-CAM's share of exact exchange falls from 100% at short range to 26% at long range, which is the inverse of the crystal's electronic permittivity, and is half way between at 0.4 Å. Where a band edge is made of d levels whose shell isn't full, DD-RSH-CAM's gap can be far too wide: by 1 to 3 eV in the monoxides from MnO to NiO (Liu et al., 2020, J. Phys.: Condens. Matter 32, 015502). In our tests it is 0.7 eV too wide in TiO₂, whose shell is empty, and in LiCoO₂, whose cobalt has no moment, it is 6.5 eV where HSE06 gives 4.2.", "The study in r²SCAN has these doubts. At a charge of 0 the electron settles on La, whose empty 4f levels r²SCAN puts too low, so that charge's energy and levels aren't settled. The hybrid ran only on its structures, so a level beside a charge of 0 isn't settled here either.", "As the Fermi level rises through the gap, the defect's charge seems to go from +1 to 0. (+1/0) isn't settled, and came out 5.87 eV above the valence-band top and 0.47 eV below the conduction-band bottom. No negative state was found to be stable in the gap (but no starting structure put a second electron into the first one's distortion).", "Counting from the valence-band top, the study from r²SCAN's energies, in HSE06's gap of 4.9 eV, has (+1/0) at 4.67 eV. That puts (+1/0) 0.26 eV below HSE06's conduction-band bottom. That study's energy at a charge of 0 isn't plain r²SCAN's, whose self-interaction tends to spread a carrier. The trapped electron's energy is taken from its orbital, as calculated in the same structure without that carrier. Not all of that study's levels are settled.", "At a charge of +1, it has 8 O at 2.46 to 3.14 Å, where Ba had 8 O at 2.70 to 3.00 Å. At a charge of 0, with one unpaired electron and 38% of the atoms' spin on one La, it has 8 O at 2.59 to 2.92 Å, where Ba had 8 O at 2.70 to 3.00 Å.", "Where La has a partly filled d or f shell, its levels are less sure, since its structures and spins come from semilocal functionals, and a hybrid too can misplace such a shell. At a charge of −1 the extra electrons spread widely from each of the search's usual starting structures that settled in PBEsol, whose conduction band lies too low. So four distorted starting structures were relaxed again at a k-point where that band lies 0.30 eV higher. None gave a settled structure with those electrons localised in the gap. A DX centre isn't ruled out."]}, "run_times": {"this_property": ["Our DFT code, r²SCAN DFPT permittivity and Born charges with their ground state (22 atoms, 32 k-points, further k-points of its own for the field's response): 14 s on 16 vCPUs (AMD EPYC).", "Our DFT code, RPA@r²SCAN dielectric matrix at one q-point with its ground state (22 atoms, 4 k-points, 1,524 empty bands, 150 eV screening cutoff): 42 s on 16 vCPUs (Intel Xeon).", "Our DFT code, DD-RSH-CAM single point (22 atoms, 3×3×3 k-mesh): 59 s on 16 vCPUs (Intel Xeon).", "Our DFT code, DD-RSH-CAM's screened stand-in single point with band energies (22 atoms, 3×3×3 k-mesh, bands at 1 k-point): 76 s on 16 vCPUs (Intel Xeon).", "Our DFT code, r²SCAN single point (22 atoms, 32 k-points): 14 s on 4 vCPUs (Intel Xeon).", "Our DFT code, HSE06 single point with band energies (22 atoms, 3×3×3 k-mesh, bands at 1 k-point): 92 s on 16 vCPUs (Intel Xeon).", "Our DFT code, r²SCAN single point with band energies (22 atoms, 54 k-points, bands at 4 k-points): 16 s on 4 vCPUs (Intel Xeon).", "Our DFT code, r²SCAN DFPT Γ-point phonons, permittivity and Born charges with their ground state (22 atoms, 32 k-points, further k-points of its own for the field's response): 48 s on 16 vCPUs (AMD EPYC).", "pydefect, finite-size charge corrections, 18 runs: 2 to 4 s each on 4 vCPUs, summing to 53 s.", "Its runs, timed or not, include those on the perfect crystal, and the semilocal search for the defect's structures."]}}